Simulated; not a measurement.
{"property": "adsorption energy", "adsorbate": "SnCl4", "adsorbate_name": "tin tetrachloride", "adsorbate_formula": "Cl4Sn", "surface": "bare anatase TiO₂(101)", "series": ["Adsorption of the compounds MCl4 on bare anatase TiO₂(101), changing the central atom M", "Adsorption of SnCl4 on bare oxides, changing the oxide"], "definition": "The energy of the slab with one adsorbate, less those of the relaxed clean slab and the free adsorbate, so that a negative one means binding. It has no zero-point, thermal or spin–orbit term.", "method": "Plane-wave PAW DFT, with a dipole correction and Gaussian smearing of 0.01 eV, extrapolated to none. r²SCAN+rVV10 relaxed the slabs at a cutoff of 570 eV with the Γ point. rev-vdW-DF2, RPBE-D3, HSE06-D3 and ωB97M-V are self-consistent single points on those structures, at 510 eV (570 for ωB97M-V). D3 is the dftd3 library's, with zero damping for RPBE and Becke–Johnson damping for HSE06. The free adsorbate is in a box, at Γ. The DFT code's cutoffs are the middle of a smooth edge, and its single points have its search for lower electronic states. The slab's runs have no spin, and that with the adsorbate was tested for a magnetic state.", "slab": "The slab was cut from the bulk crystal, with 4 corrugated layers, of which the lowest is held. Its back is bare and relaxed. Its cell has 96 O and 48 Ti, and one adsorbate on one side, which is 0.86 per nm².", "search": "The learned potential PET-MAD with D3 and another learned potential proposed poses from 208 starts and 48 further moves. DFT took a few steps in 7 trials, and went on to relax 4. The search was for the whole molecule, and didn't look for its reactions, whose products may lie much lower. Starts were put in contact, so a barrier may lie between the gas and a structure here.", "known_errors": "Against 25 measured energies of small molecules on bare MgO, TiO₂ and ZnO, r²SCAN+rVV10 passed our check. It missed them by 0.12 eV on average (20% of their mean), always binding too strongly, and changes between like cases by 0.08 eV (23%). The other methods' errors in the energies were 9% in rev-vdW-DF2, 17% in RPBE-D3, 24% in HSE06-D3 and 19% in ωB97M-V. None of those adsorbates had Cl or Sn, so this case counts as unchecked. In 76 adsorptions of molecules on silicon and, less often, its oxide and nitride, mostly weak ones, the mean differences from our values corrected to CCSD(T) were 8% (0.05 eV) for r²SCAN+rVV10, 10% for rev-vdW-DF2, 12% for ωB97M-V, 15% for RPBE-D3 and 17% for HSE06-D3. In 70 random cases, two searches that were at least as thorough as this one differed by over 0.05 eV in five (by up to 1.2 eV, or about 50%), and in a sixth only one of them found a minimum with the molecule whole. So a lower structure is missed in a few per cent or more. In 25 cases, 1.3 to 2 times the area moved the energy by 0.02 eV on average (1%), and 0.19 at most. In 27 cases on nine crystalline faces, a slab half as thick again moved it by 0.01 eV on average (1%) and 0.08 at most, but on rutile TiO₂(110) the thickness moved it by up to 0.3 eV (12%).", "adsorption_energy_eV": {"r²SCAN+rVV10": -1.6, "rev-vdW-DF2": -1.22, "RPBE-D3": -1.03, "HSE06-D3": -1.72, "ωB97M-V": -1.54}, "agreement": "The 5 functionals agree on the sign. They span 0.69 eV, or 43% of r²SCAN+rVV10's value.", "log10_of_the_desorption_rate_per_s": {"about": "Only an estimate, which takes the binding energy for the barrier. Its prefactor of 1e16 per second is assumed, and could be off by two or three powers of ten. Each 0.1 eV of error in the energy is about another, and r²SCAN+rVV10 mostly binds too strongly, so the true rate is probably higher, and may lie outside the range. A reaction may come first.", "150 °C": {"r²SCAN+rVV10": -3, "range_over_the_functionals": [-4, 4]}, "300 °C": {"r²SCAN+rVV10": 2, "range_over_the_functionals": [1, 7]}}, "in_r²SCAN+rVV10": {"geometry": {"about": "A bond here is a distance within 0.4 Å of the sum of two covalent radii, or 0.3 Å with H.", "binding": "Its Sn is bonded to 1 O of the surface; 3 of its Cl are each bonded to 1 Ti of the surface.", "bonds_to_the_surface": {"adsorbate Sn (which had bonds to 4 Cl) to surface O (which had bonds to 2 Ti)": {"ang": [2.02], "bond_index_ICOBI": [0.52]}, "adsorbate Cl (which had bonds to 1 Sn) to surface Ti (which had bonds to 5 O)": {"ang": [2.68, 2.83, 2.84], "bond_index_ICOBI": [0.29, 0.18, 0.18]}}, "height_of_its_lowest_Cl_over_the_outermost_O_ang": 1.72, "its_most_changed_bonds_free_and_adsorbed_ang": {"Sn–Cl": [[2.295, 2.473], [2.295, 2.391], [2.295, 2.39], [2.295, 2.321]]}, "largest_move_in_the_slab_but_for_H_ang": {"Ti": 0.26}, "shortest_distance_to_its_periodic_images_ang": 6.55}, "parts_of_the_energy_eV": {"straining_the_slab": 0.86, "straining_the_adsorbate": 1.08, "joining_the_two_in_those_shapes": -3.54}, "rVV10's_term_within_the_whole_eV": -0.53, "bader_charges_e": {"net_on_the_adsorbate's_atoms": -0.04, "at_its_closest_bonds_before_and_after": {"adsorbate Sn (which had bonds to 4 Cl)": [2.08, 2.21], "surface O (which had bonds to 2 Ti)": [-1.04, -1.22], "adsorbate Cl (which had bonds to 1 Sn)": [-0.52, -0.58], "surface Ti (which had bonds to 5 O)": [2.29, 2.33]}}, "dipole_of_the_free_adsorbate_debye": 0.0, "shift_of_the_vacuum_level_on_adsorption_eV": 0.53, "vibrations": {"about": "Harmonic and unscaled. The slab is fixed but for atoms bonded to the adsorbate (unless 6.5 or more times as heavy as their partner), so some modes are partly the slab's. The zero-point change is with all of it fixed. The adsorbed list has only modes with over 12% of their kinetic energy on the adsorbate, so it may lack the Sn–O stretching against the surface, in which mostly the slab's lighter atom moves. Modes against the surface are rough, and those under 100 cm⁻¹ aren't listed.", "free_per_cm": [398, 396, 396, 359, 123, 122, 122], "adsorbed_per_cm": [386, 375, 345, 342, 330, 302, 296, 256, 200, 172, 164, 124, 108, 103], "change_of_zero_point_energy_on_adsorption_eV": 0.03}, "other_relaxed_structures": [{"binding": "2 of its Cl are each bonded to 1 Ti of the surface; its Sn is bonded to 1 O of the surface.", "closest_bonds": ["adsorbate Cl (which had bonds to 1 Sn) to surface Ti (which had bonds to 5 O), 2.54 Å", "adsorbate Sn (which had bonds to 4 Cl) to surface O (which had bonds to 2 Ti), 2.01 Å"], "energy_from_the_same_zero_eV": -1.52}, {"binding": "3 of its Cl are each bonded to 1 Ti of the surface; its Sn is bonded to 2 O of the surface.", "closest_bonds": ["adsorbate Cl (which had bonds to 1 Sn) to surface Ti (which had bonds to 5 O), 2.47 Å", "adsorbate Cl (which had bonds to 1 Sn) to surface Ti (which had bonds to 5 O), 2.47 Å"], "energy_from_the_same_zero_eV": -1.47}], "structure": {"about": "In Å, from the slab's nearest atom, with z along the outward normal.", "cell_ang": [[11.325, 0.0, 0.0], [0.0, 10.247, 0.0], [0.0, 0.0, 34.0]], "adsorbate": ["Sn 0.00 0.45 1.97", "Cl 0.00 0.39 4.29", "Cl -1.85 1.95 1.75", "Cl 1.86 1.94 1.75", "Cl 0.01 -2.02 1.90"], "nearest_atoms_of_the_slab": ["O 0.00 0.00 0.00", "Ti 0.00 -1.83 -0.78", "Ti -1.91 3.31 -0.73", "Ti 1.91 3.31 -0.73", "O -3.79 2.81 -0.62", "O 3.79 2.81 -0.62", "O 1.91 -2.27 -0.66", "O -1.90 -2.27 -0.66", "O 0.00 2.84 -0.71", "O -1.90 1.41 -1.49", "O 1.90 1.41 -1.49", "O 3.76 -0.18 0.00", "O -3.75 -0.18 0.00", "O -1.88 4.95 0.07", "O 1.89 4.95 0.07", "Ti 0.00 1.10 -1.57", "O 0.00 -3.70 -1.34", "Ti 3.78 0.98 -1.42", "Ti -3.77 0.98 -1.42"]}}, "orbital_levels_from_the_vacuum_eV": {"about": "A thin slab's edges differ from a thick crystal's, and may be those of either face. An empty level within 1.2 eV of the vacuum is left out.", "r²SCAN+rVV10": {"clean_slab_over_the_whole_zone": {"highest_filled": -7.73, "lowest_empty": -4.96}, "free_adsorbate": {"highest_filled": -8.68, "lowest_empty": -3.93}, "clean_slab_on_the_mesh": {"highest_filled": -7.85, "lowest_empty": -4.96}, "with_the_adsorbate_on_the_mesh": {"highest_filled": -8.37, "lowest_empty": -5.49, "shares_of_those_on_the_adsorbate": [0.02, 0.0]}}, "HSE06": {"clean_slab_over_the_whole_zone": {"highest_filled": -8.46, "lowest_empty": -4.55}, "free_adsorbate": {"highest_filled": -9.37, "lowest_empty": -3.65}, "clean_slab_on_the_mesh": {"highest_filled": -8.58, "lowest_empty": -4.55}, "with_the_adsorbate_on_the_mesh": {"highest_filled": -9.09, "lowest_empty": -5.08, "shares_of_those_on_the_adsorbate": [0.11, 0.0]}}}, "runs_below": "They are those on the slab with its adsorbate, and any that ran out of memory. The references' had like inputs, and are left out with their warnings. The first steps were stopped after six on purpose, which the DFT code can call a failure.", "run_times": ["relaxations with a learned potential, and not DFT (149 atoms): 13 s on one shared H100.", "search for poses with the learned potential PET-MAD-S 1.6.0 and D3 (149 atoms): 1,345 s on 16 vCPUs (AMD EPYC).", "r²SCAN+rVV10 first steps from several poses in the DFT code, 2 runs (149 atoms): 408 to 645 s each on 8 vCPUs (AMD EPYC, Intel Xeon).", "r²SCAN+rVV10 relaxation (149 atoms): 161 s on 8 vCPUs (Intel Xeon).", "r²SCAN+rVV10 forces at displaced structures, for vibrations, in the DFT code (149 atoms): 2,113 s on 8 vCPUs (AMD EPYC).", "r²SCAN+rVV10 single point, 3 runs (149 atoms): 234 to 544 s each on 8 vCPUs (AMD EPYC, Intel Xeon).", "rev-vdW-DF2 and RPBE single points (149 atoms): 88 s on 8 vCPUs (Intel Xeon).", "HSE06 single point (149 atoms): 1,254 s on 8 vCPUs (Intel Xeon).", "ωB97M-V single point (149 atoms): 2,214 s on 8 vCPUs (AMD EPYC)."]}